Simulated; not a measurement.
{"formula": "Ca4PrO(BO3)3", "space_group": "Cm", "property": "electronic permittivity and Born charges", "method": {"name": "HSE06 perturbation theory, with the ions held, on the structure from r²SCAN", "program": "our DFT code", "known_error": "In our tests of HSE06 on 19 crystals without moments, the electronic permittivity was typically 2% from the measured one, and at worst 35% too low, but no tested crystal had 4f in the core."}, "notes": ["The indices and the reflectance, at normal incidence, hold well below the gap and above the vibrations, and the polarisability is by Clausius and Mossotti's relation. A single permittivity is a mean over directions, and the single index and the reflectance follow from the mean electronic permittivity. The principal indices are listed lowest first, and the birefringence is their spread.", "Tensors have x along a and y in the plane of a and b, and a Born tensor is that of the atom at its site's listed position, with a row for each direction of the field. An element's sites are numbered in the structure's order.", "The structure's stability wasn't tested in HSE06.", "The remaining notes are on the crystal's structure and ground state.", "Pr is calculated as trivalent, with its 4f electrons held in the core, so their moment and levels are left out. Its PAW file is pslibrary's, regenerated with an added f projector that was set by agreement with VASP.", "Pr's filled 4f level can really lie above the anions' bands, and narrow the gap greatly.", "The gap in r²SCAN is usually too narrow, unless a real 4f level lies inside it."], "values": {"electronic_permittivity": 2.91, "refractive_index": 1.71, "principal_refractive_indices": [1.686, 1.712, 1.719], "birefringence": 0.033, "reflectance_below_the_gap": 0.068, "electronic_polarisability_Å3_per_formula_unit": 21.4, "electronic_permittivity_tensor": [[2.93, 0, 0.04], [0, 2.93, 0], [0.04, 0, 2.86]], "born_charges_e": [{"site": "Ca1", "mean": 2.42, "tensor": [[2.52, -0.19, 0.06], [-0.14, 2.33, -0.02], [0.07, -0.06, 2.4]]}, {"site": "Ca2", "mean": 2.38, "tensor": [[2.36, -0.12, 0.02], [-0.11, 2.39, -0.08], [0.01, -0.06, 2.38]]}, {"site": "Pr", "mean": 3.8, "tensor": [[3.44, 0, -0.27], [0, 3.61, 0], [-0.22, 0, 4.36]]}, {"site": "B1", "mean": 2.1, "tensor": [[2.94, 0, 0.64], [0, 2.8, 0], [0.56, 0, 0.57]]}, {"site": "B2", "mean": 1.93, "tensor": [[2.27, -0.36, 0.52], [-0.43, 2.24, 0.82], [0.52, 0.8, 1.27]]}, {"site": "O1", "mean": -2.37, "tensor": [[-2.39, 0, 0.11], [0, -1.9, 0], [0.09, 0, -2.83]]}, {"site": "O2", "mean": -2.06, "tensor": [[-2.96, 0, -0.26], [0, -1.44, 0], [-0.22, 0, -1.77]]}, {"site": "O3", "mean": -1.84, "tensor": [[-2.0, 0.21, -0.45], [0.21, -1.77, 0.16], [-0.44, 0.16, -1.76]]}, {"site": "O4", "mean": -1.88, "tensor": [[-1.97, 0.43, -0.16], [0.38, -2.29, 0.11], [-0.14, 0.09, -1.37]]}, {"site": "O5", "mean": -1.87, "tensor": [[-1.6, 0.03, -0.07], [0.05, -2.35, -0.51], [-0.06, -0.5, -1.66]]}, {"site": "O6", "mean": -1.87, "tensor": [[-2.09, 0.25, -0.02], [0.27, -2.09, -0.18], [-0.05, -0.12, -1.42]]}]}, "structure": {"cell": {"a": 8.139, "b": 16.001, "c": 3.617, "beta": 101.4}, "sites": [["Ca", "4b", 0, 0.1139, 0], ["Ca", "4b", 0.1275, 0.3184, 0.336], ["Pr", "2a", 0.3548, 0, 0.6662], ["B", "2a", 0.7399, 0, 0.3753], ["B", "4b", 0.3122, 0.1953, 0.7572], ["O", "2a", 0.1744, 0, 0.0841], ["O", "2a", 0.5671, 0, 0.277], ["O", "4b", 0.1587, 0.8308, 0.5583], ["O", "4b", 0.325, 0.4251, 0.4242], ["O", "4b", 0.3237, 0.27, 0.9473], ["O", "4b", 0.4537, 0.1467, 0.7606]], "relaxed_in": "r²SCAN", "starting_structure": "a measured one from the Crystallography Open Database"}, "ground_state": {"method": "r²SCAN", "program": "our DFT code", "energy_above_hull_meV_per_atom": 0, "magnetic_order_without_4f_moments": "none"}, "run_times": {"this_property": ["Our DFT code, HSE06 single point (18 atoms, 10 k-points): 36 s on 16 vCPUs (AMD EPYC).", "Our DFT code, HSE06 DFPT permittivity and Born charges with their ground state (18 atoms, 10 k-points): 3.7 min on 16 vCPUs (AMD EPYC).", "Together these used 69 vCPU-minutes."]}}